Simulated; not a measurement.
{"formula": "Ti6CoIn2", "space_group": "P-62m", "property": "orbital make-up of the electronic states", "method": {"name": "r²SCAN, with Löwdin's projections of the states", "program": "our DFT code", "known_error": "In our tests on 61 crystals, our DFT code and VASP agreed within 0.05 eV on a centre and 1 point on a share nine times in ten, but another choice of orbitals often changes a share by 10 to 60% of itself, and typically moves a centre by 0.1 eV, or by 0.3 for an early metal's d and 0.7 for a metal's p."}, "notes": ["Our DFT code projects the states on free atoms' orbitals, made orthogonal by Löwdin's method, and our own script averages over energy, so counts and shares are approximate.", "A shell's centre is the mean energy of the middle 80% of its filled states, over all its element's atoms, and its marks are the means around their 10% and 90% points. Its count includes its share of the bonds, so a formally empty shell has one too.", "Energies are from the Fermi level, and states are counted down to −12 eV, or −17 for Ti 3d, In 5s and In 5p. A shell may have gaps between its marks, so its centre is a mean and needn't be a level. Weight in a distant band can pull a mark far out, and the centre too.", "Densities of states are of both spins, and are converged to about 5%, except beside narrow peaks and in dips. Those at the Fermi level are averaged over about 0.1 eV, so beside a steep edge they take in its tail.", "The rest of the states lies in shells that aren't named, such as most elements' outer s, or in no orbital, as between the atoms. Most metals' empty p shells aren't projected on, so their neighbours' counts and shares take in part of that weight.", "These states are calculated without spin–orbit coupling, which would split In 5p.", "The remaining notes are on the crystal's structure and ground state.", "r²SCAN puts the magnetic metals Cr, Fe and Co too low in energy beside many of their compounds, so one that has been made can seem unstable, most of all where that element is among its competing phases.", "r²SCAN can give a metal moments that are too large, or that the real one lacks, and can choose the wrong order."], "caution": "The crystal's structure or ground state is in some doubt; see the notes after the results.", "values": {"filled_shells": {"Ti 3d": {"electrons_per_atom": 2.9, "centre_eV": -1.2, "lower_mark_eV": -3.2, "upper_mark_eV": -0.2}, "Co 3d": {"electrons_per_atom": 7.9, "centre_eV": -2.31, "lower_mark_eV": -3.0, "upper_mark_eV": -1.1}, "In 5s": {"electrons_per_atom": 1.2, "centre_eV": -5.85, "lower_mark_eV": -7.7, "upper_mark_eV": -2.4}, "In 5p": {"electrons_per_atom": 2.7, "centre_eV": -2.24, "lower_mark_eV": -5.3, "upper_mark_eV": -0.7}}, "states_at_the_fermi_level_per_eV_per_atom": 1.12, "mean_states_per_eV_per_atom_in_ranges_from_the_fermi_level": {"−1.5 to 0 eV": 1.2, "−0.3 to 0 eV": 1.49, "0 to 0.3 eV": 0.56, "0 to 1.5 eV": 0.99}, "shares_at_the_fermi_level_percent": {"Ti 3d": 78, "Co 3d": 8, "In 5p": 5, "the rest": 10}, "states_at_the_fermi_level_per_eV_per_atom_of_its_element": {"Ti 3d": 1.31, "Co 3d": 0.77, "In 5s": 0.017, "In 5p": 0.23}}, "structure": {"cell": {"a": 7.627, "c": 3.15}, "sites": [["Ti", "3f", 0.3749, 0, 0], ["Ti", "3g", 0.7602, 0, 0.5], ["Co", "1a", 0, 0, 0], ["In", "2d", "1/3", "2/3", 0.5]], "relaxed_in": "r²SCAN", "starting_structure": "a calculated one from the Alexandria database"}, "ground_state": {"method": "r²SCAN", "program": "our DFT code", "energy_above_hull_meV_per_atom": 57, "magnetic_order": "antiferromagnetic"}, "notes_on_the_results": {"notes": ["Within 1.5 eV of the Fermi level the density of states, per eV and atom and averaged over about 0.1 eV, is highest (1.61) at the upper end of that range. Within 1.5 eV of the Fermi level it is lowest (0.37) at +0.20 eV.", "The remaining notes are on the crystal's structure and ground state.", "In its magnetic order, a distortion strains the crystal by up to 0.2%, which is averaged out in the structure that is given."]}, "run_times": {"this_property": ["Our DFT code, r²SCAN single point with density of states (18 atoms, 6×6×6 k-mesh, 12×12×12 k-mesh for the density of states, spin-polarised): 9.0 min on 16 vCPUs (AMD EPYC)."]}}